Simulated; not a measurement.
{"formula": "AgAlTeS", "space_group": "Cc", "property": "lattice thermal conductivity", "of": {"temperature_K": 300}, "method": {"name": "the phonons' Boltzmann equation with three-phonon, four-phonon and isotope scattering, and wave-like tunnelling between branches, on forces from r²SCAN+rVV10", "program": "The DFT code, phono3py 4.13 and FourPhonon 1.3, with our own scripts for the force constants", "known_error": "In our test of r²SCAN near 300 K on 44 crystals that are bonded in three dimensions, it lay typically 13% above single crystals' measured values and 50% above polycrystals', and one in ten was off by a factor of 2."}, "notes": ["Te and S are ordered here on sites with like surroundings, over which a real sample may mix them at random. The conductivity is the ordered model's. Scattering by disorder is left out, so the disordered alloy's may be several times lower, above all where it mixes unlike masses.", "The conductivity is a mean over directions, for the perfect lattice as it is at 0 K, whether or not that survives to this temperature.", "The force constants were fitted to the forces in 178 randomly displaced supercells, with Born charges found by perturbation theory with r²SCAN.", "The strongest bonds set the cubic forces' share, which says little of a loosely held atom.", "The carriers' medians are weighted by the heat that each mode carries, and that of the free path needn't be the product of the other two. These medians follow whichever modes still carry the heat, so more scattering can raise them.", "Branches are counted from the lowest at each wavevector.", "The phonons' mesh has 1,782 wavevectors, and a listed mode's share of the heat is that of all its equivalent wavevectors together. The modes nearest Γ also stand for the longer waves that the mesh misses, so their shares, and those of the lowest frequencies, depend on the mesh. The four-phonon rates are sampled at random, so the lifetime and share of a mode that is scattered mostly that way can be far off.", "Tunnelling between branches is in the conductivity, and is left out of the shares of the heat and of the medians.", "The grains' walls are taken to scatter every phonon. The values by axis within one grain have the bulk crystal's tunnelling.", "Wavevectors q are in the reciprocal axes of the conventional cell.", "The values leave out spin–orbit coupling.", "The remaining notes are on the crystal's structure and ground state.", "r²SCAN+rVV10 puts Cu's and Ag's filled d levels too high, so such a compound's gap is typically 0.6 to 1.1 eV too narrow, and can close."], "values": {"conductivity_W_per_m_K": 1.1, "conductivity_by_axis_W_per_m_K": {"a": 1.1, "b": 0.88, "c": 1.3}, "principal_conductivities_W_per_m_K": [0.88, 1.0, 1.3], "isotopically_pure_conductivity_W_per_m_K": 1.1, "conductivity_in_100_nm_grains_W_per_m_K": 0.77, "conductivity_by_axis_within_one_100_nm_grain_W_per_m_K": {"a": 0.77, "b": 0.63, "c": 0.95}, "frequency_below_which_heat_is_carried_in_100_nm_grains_cm-1": {"50%": 37, "90%": 307}, "percent_of_heat_by_the_lowest_three_branches_in_100_nm_grains": 55, "lattice_thermal_diffusivity_mm2_per_s": 0.71, "isochoric_heat_capacity_MJ_per_m3_K": 1.5, "heat_carriers": {"median_free_path_nm": 19, "median_speed_km_per_s": 1.7, "median_lifetime_ps": 12, "percent_of_heat_capacity_that_carries_half_the_heat": 0.67}, "frequency_below_which_heat_is_carried_cm-1": {"50%": 26, "90%": 186}, "percent_of_heat_by_frequency_cm-1": {"0 to 50": 73, "50 to 100": 9, "100 to 150": 4, "150 to 200": 5, "200 to 250": 1, "250 to 300": 0, "300 to 350": 4, "over 350": 5}, "percent_of_heat_by_branch": {"1": 26, "2": 28, "3": 14, "4": 4, "5": 5, "6": 2, "7 to 24": 22}, "modes_that_carry_the_most_heat": [{"branch": 2, "at": "q = (1/9, 0, 0)", "equivalent_wavevectors": 2, "frequency_cm-1": 9, "speed_km_per_s": 1.8, "lifetime_ps": 240, "percent_of_heat": 3.5}, {"branch": 2, "at": "q = (0, 1/9, 0)", "equivalent_wavevectors": 2, "frequency_cm-1": 11, "speed_km_per_s": 2.4, "lifetime_ps": 120, "percent_of_heat": 2.8}, {"branch": 2, "at": "q = (1/9, 0, −1/11)", "equivalent_wavevectors": 2, "frequency_cm-1": 10, "speed_km_per_s": 2.1, "lifetime_ps": 120, "percent_of_heat": 2.2}, {"branch": 2, "at": "q = (1/9, 1/9, −1/11)", "equivalent_wavevectors": 4, "frequency_cm-1": 15, "speed_km_per_s": 2.2, "lifetime_ps": 56, "percent_of_heat": 2.0}, {"branch": 3, "at": "q = (0, 0, 1/11)", "equivalent_wavevectors": 2, "frequency_cm-1": 20, "speed_km_per_s": 3.3, "lifetime_ps": 39, "percent_of_heat": 2.0}, {"branch": 3, "at": "q = (1/9, 0, −1/11)", "equivalent_wavevectors": 2, "frequency_cm-1": 22, "speed_km_per_s": 3.9, "lifetime_ps": 30, "percent_of_heat": 2.0}, {"branch": 3, "at": "q = (0, 1/9, 0)", "equivalent_wavevectors": 2, "frequency_cm-1": 18, "speed_km_per_s": 4.0, "lifetime_ps": 32, "percent_of_heat": 1.9}, {"branch": 1, "at": "q = (1/9, 1/9, 0)", "equivalent_wavevectors": 4, "frequency_cm-1": 12, "speed_km_per_s": 2.0, "lifetime_ps": 60, "percent_of_heat": 1.8}], "heat_capacity_weighted_anharmonic_linewidth_percent_of_frequency": 3.3, "cubic_forces_at_classical_thermal_displacements_percent_of_harmonic": 21, "four_phonon_percent_of_heat_carrying_phonons_scattering": 22, "tunnelling_percent_of_conductivity": 8}, "structure": {"cell": {"a": 8.503, "b": 8.535, "c": 6.848, "beta": 125.71}, "sites": [["Ag", "4a", 0, 0.1505, 0], ["Al", "4a", 0.0387, 0.3913, 0.498], ["Te", "4a", 0.1625, 0.1333, 0.746], ["S", "4a", 0.1348, 0.3997, 0.2505]], "relaxed_in": "r²SCAN+rVV10", "starting_structure": "a calculated one from the Open Quantum Materials Database"}, "ground_state": {"method": "r²SCAN+rVV10", "program": "dft", "energy_above_hull_meV_per_atom": 61, "magnetic_order": "none"}, "notes_on_the_results": {"notes": ["The direction of the lowest principal value lies along b.", "The conductivity would be 29% higher without four-phonon scattering, and unchanged in the relaxation-time approximation.", "Our own correction for the longest sound waves, which phono3py's mesh samples poorly, gives 12% of the conductivity.", "Tunnelling isn't calculated again for the mean values without four-phonon scattering, with one isotope of each element and in grains, but is held at 0.09 W/(m K).", "By the fitted force constants, the lowest optical mode at Γ is 35 cm⁻¹, with 66% of its kinetic energy on Ag and 26% on Te; and the lowest mode of the waves that double the cell, at q = (1/2, 1/2, 1/2), is 28 cm⁻¹, with 52% of its kinetic energy on Ag and 41% on Te. Under 40 cm⁻¹ the fit can be off by tens of cm⁻¹, and can hide a weak instability.", "A separate calculation of its harmonic spectrum, by frozen waves, found no imaginary mode at its own wavevectors."]}, "run_times": {"this_property": ["Drawing of randomly displaced supercells: 1 s on 4 vCPUs (Intel Xeon).", "r²SCAN+rVV10 single point, 136 runs: from 7 s (32 atoms, 2×2×2 k-mesh) to 17 s (40 atoms, 12 k-points) on 16 vCPUs (AMD EPYC), summing to 25 min.", "r²SCAN+rVV10 single point, 46 runs (24 atoms): from 15 s (9 k-points) to 22 s (12 k-points) on 4 vCPUs (AMD EPYC), summing to 15 min.", "r²SCAN DFPT permittivity and Born charges with their ground state (8 atoms, 75 k-points, 320-point k-mesh for the density and further k-points of its own for the field's response): 60 s on 16 vCPUs (AMD EPYC).", "phono3py and FourPhonon, phonon Boltzmann transport with three-phonon scattering and randomly sampled four-phonon processes, after a fit of force constants to given forces (8 atoms, 1,782 three-phonon q-points): 4.8 min on 16 vCPUs (AMD EPYC).", "Together these used 9.3 vCPU-hours."]}}